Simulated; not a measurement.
{"formula": "Sr", "space_group": "Fm-3m", "property": "magnetic moments under pressure", "method": {"name": "r²SCAN, from cells of slightly less and more volume with the shape and atoms relaxed, at 0 K", "program": "dft", "known_error": "In our tests of r²SCAN on three strongly magnetic metals, the net moment's fall with pressure was within 12% of the measured one in two of them, but three times too small in YFe₂, and in 29 crystals whose d ln m/d ln V was 1 or more, another meta-GGA found no magnetic order in half, and typically differed by a factor of two in the rest."}, "caution": "The crystal's structure or ground state is in some doubt; see the notes after the results.", "values": {"log_moment_slope_with_log_volume": 0.1, "hydrostatic_bulk_modulus_GPa": 12.4}, "measured": ["The measured bulk modulus is 12 GPa, on a single crystal (quoted by Pollack et al., Physical Review B, 1997).", "Crystals usually soften as they warm, so a modulus that is measured at room temperature tends to lie below the true one at 0 K.", "Measured: bulk modulus 11.6 GPa (298 K, isothermal).", "Measured: bulk modulus 12.1 GPa (isothermal, piston-cylinder compression).", "Measured: bulk modulus 12 GPa (fcc)."], "structure": {"cell": {"a": 6.116}, "sites": [["Sr", "4a", 0, 0, 0]], "relaxed_in": "r²SCAN", "starting_structure": "a measured one from the Crystallography Open Database"}, "ground_state": {"method": "r²SCAN", "program": "dft", "energy_above_hull_meV_per_atom": 0, "magnetic_order": "ferromagnetic", "kind_of_order_is_decided_in_this_method": false}, "notes_on_the_results": {"notes": ["With 2% less and more volume (steps of 0.02 in ln V), and the shape and atoms relaxed, in the same magnetic order, the pressure changes by +0.26 and −0.24 GPa, which is a bulk modulus of 12.4 GPa.", "The integral of the spin density's size, which is 0.28 μB per atom, changes by −0.35% when squeezed and by +0.04% when stretched, so d ln m/d ln V is 0.10. The net moment changes by −0.003 and +0.003 μB per formula unit.", "The remaining notes are on the crystal's structure and ground state.", "DFT often gives a metal weak moments that the real one lacks, so this one's may not be real."]}, "run_times": {"this_property": ["r²SCAN relaxation in a fixed cell, 3 runs (1 atom, 15×15×15 k-mesh, spin-polarised, 1 step): 6 to 10 s each on 4 vCPUs (AMD EPYC), summing to 23 s."]}}